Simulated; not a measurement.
{"formula": "NaBaInTe3", "space_group": "P2_1/m", "property": "relaxed structure and formation energy", "method": {"name": "r²SCAN+rVV10", "program": "dft"}, "notes": ["A learned potential took the relaxation's first steps, and DFT finished it. No distortion of lower symmetry was looked for, except any that an order of spins or orbitals brings, so the crystal may be unstable against one.", "The values with spin–orbit coupling rest on a further run, with no atom moved. All the others leave it out.", "The hull is built from a list of measured and predicted phases of these elements, in the same method. Most of those were relaxed by a learned potential and then loosely by DFT, which in a few left the potential's cell as it was.", "A label such as Te1 counts that element's sites, in the structure's order.", "The formation energy is relative to bcc Na, bcc Ba, fcc In and trigonal Te.", "Our list of phases has no other structure of this formula, so none was compared.", "Without spin–orbit coupling, a narrow gap in r²SCAN+rVV10 of a compound of Sb, Te, Hg or Tl can be too wide as well as too narrow.", "With spin–orbit coupling a gap in r²SCAN+rVV10 is usually too narrow, so it needn't be nearer the real one than the gap without."], "values": {"formation_energy_eV_per_atom": -1.154, "energy_above_hull_meV_per_atom": 42, "cohesive_energy_eV_per_atom": 3.41, "band_gap_eV": 1.19, "gap_is_direct": false, "least_direct_gap_eV": 1.21, "density_g_per_cm3": 4.98, "volume_Å3_per_atom": 36.6, "magnetic_order": "none", "formation_energy_with_spin_orbit_eV_per_atom": -1.15, "band_gap_with_spin_orbit_eV": 1.0, "least_direct_gap_with_spin_orbit_eV": 1.0, "dimensions_of_bonding": 3, "is_polar": false, "nearest_neighbours_Å": {"In–Te": 2.76, "Na–Te": 3.1, "Ba–Te": 3.47}, "neighbours": {"Na": "5 Te (1 at 3.10, 2 at 3.21 and 2 at 3.36 Å) and 2 In at 3.56 Å", "Ba": "7 Te at 3.47 to 3.74 Å", "In": "4 Te (1 at 2.76, 1 at 2.77 and 2 at 2.86 Å) and 2 Na at 3.56 Å [InTe₄ tetrahedron, angles 102 to 115°]", "Te1": "1 In at 2.76 Å, 3 Na (1 at 3.10 and 2 at 3.36 Å) and 2 Ba at 3.48 Å", "Te2": "2 In at 2.86 Å (106° apart) and 3 Ba (2 at 3.64 and 1 at 3.74 Å)", "Te3": "1 In at 2.77 Å, 2 Na at 3.21 Å and 2 Ba at 3.47 Å"}, "shortest_distances_of_other_pairs_Å": {"Na–Na": 3.82}, "lowest_mixture_of_other_formulas": [{"formula": "Na7In3Te8", "space_group": "P-1", "share_of_atoms": 0.429, "formation_energy_eV_per_atom": -0.869, "structure_is_by_analogy": true}, {"formula": "BaIn2Te4", "space_group": "Cccm", "share_of_atoms": 0.333, "formation_energy_eV_per_atom": -0.959, "structure_is_from": "the Materials Project"}, {"formula": "BaTe", "space_group": "Fm-3m", "share_of_atoms": 0.238, "formation_energy_eV_per_atom": -2.114, "structure_is_from": "the Materials Project"}], "energy_above_that_mixture_meV_per_atom": 42}, "structure": {"cell": {"a": 8.358, "b": 4.57, "c": 11.527, "beta": 94.09}, "sites": [["Na", "2e", 0.1575, 0.25, 0.0764], ["Ba", "2e", 0.6533, 0.25, 0.2982], ["In", "2e", 0.7846, 0.25, 0.6876], ["Te", "2e", 0.0808, 0.25, 0.8091], ["Te", "2e", 0.2797, 0.25, 0.4579], ["Te", "2e", 0.5789, 0.25, 0.8653]], "relaxed_in": "r²SCAN+rVV10", "before_relaxation": {"source": "a calculated one from the Alexandria database", "space_group": "P2_1/m", "cell": {"a": 8.519, "b": 4.644, "c": 11.707, "beta": 95.2}, "sites": [["Na", "2e", 0.1587, 0.25, 0.0764], ["Ba", "2e", 0.6597, 0.25, 0.2943], ["In", "2e", 0.7772, 0.25, 0.6864], ["Te", "2e", 0.0762, 0.25, 0.8071], ["Te", "2e", 0.3041, 0.25, 0.4556], ["Te", "2e", 0.5779, 0.25, 0.8645]]}}, "notes_on_the_results": {"notes": ["Through its 5 Te, Na shares edges with 4 Na, 2 Ba and 2 In, and corners with 6 Ba and 1 In. Through its 7 Te, Ba shares faces with 2 Ba, edges with 2 Na, 2 Ba and 3 In, and corners with 6 Na and 4 In. Through its 4 Te, In shares edges with 2 Na and 3 Ba, and corners with 1 Na, 4 Ba and 2 In (In–Te–In 106°).", "No moments survive from a start with parallel spins.", "The band gap is indirect, from the zone-boundary point k = (0.5, 0, 0) to Γ. The least direct gap lies at Γ. Here k is in the reciprocal axes of the conventional cell."], "on_the_method": {"known_error": "On compounds with a large volume per atom in our tests, it missed measured formation enthalpies by 0.06 eV per atom and volumes by 1.7% on average. Its competing phases and elements may have used any of our builds. Put on one zero, their energies agreed within 0.13 meV per atom in nine of ten, but about one magnetic run in fifty ended in another state."}}, "run_times": {"relaxation_and_ground_state": ["The learned potential PET-MAD, first guess at the structure, which DFT may not use (12 atoms): 14 s on 4 vCPUs (AMD EPYC).", "r²SCAN+rVV10 single point, 2 runs (12 atoms): 29 s (16 k-points) and 35 s (24 k-points, spin-polarised) on 4 vCPUs (Intel Xeon).", "r²SCAN+rVV10 relaxation, 2 runs (12 atoms): 15 s (96 k-points, 2 steps) and 23 s (24 k-points, 11 steps) on 16 vCPUs (Intel Xeon).", "r²SCAN+rVV10 single point with band energies (12 atoms, 24 k-points, bands at 72 k-points): 27 s on 16 vCPUs (Intel Xeon).", "r²SCAN+rVV10 single point with band energies (12 atoms, 24 k-points, bands at 16 k-points): 27 s on 4 vCPUs (Intel Xeon).", "r²SCAN+rVV10+SOC single point with band energies, 2 runs (12 atoms, 16 k-points): 16 s (bands at 9 k-points) and 19 s (with a search for the band edges over many further k-points) on 16 vCPUs (Intel Xeon).", "Together these used 34 vCPU-minutes."]}}